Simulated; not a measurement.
{"material": "amorphous Zr₀.₈Ge₀.₂O₂ on 4H-SiC", "family": "amorphous insulators on GaN and silicon carbide", "design": {"channel": "4H-SiC", "host": "Zr", "guest": "Ge", "share": 0.2, "nitrogen": 0}, "what": "one cell of amorphous Zr₀.₈Ge₀.₂O₂", "formula": "Zr28Ge7O70", "method": "Quenched from the melt with the learned potential PET-MAD, which also gave the vibrations, and relaxed with its cell in r²SCAN (our DFT code). The gap with vibrations is from one snapshot, so its difference from the gap at rest is noisy. A gap is at Γ. It passes over one filled level for every 20 anions, and up to as many empty ones that are spread over fewer than ten atoms. The optical permittivity is from r²SCAN in VASP.", "check_against_measurements": {"summary": "Barriers for holes were compared with 18 photoemission values from three groups, mostly of simple oxides on GaN. A change of insulator within one group's values was 0.63 eV off, against 1.03 eV for predicting no change, but among the metal oxides alone it was hardly better than predicting no change. Barriers for electrons failed the same check (1.6 eV off, no better than no change), and oxynitrides, the interface's own dipole and the other properties are unchecked.", "properties": {"barrier for holes": {"bar": "missed, with an error in a change of 0.63 eV, where 0.5 was allowed and predicting no change gives 1.03", "least_change_taken_as_resolved": "0.65 eV"}}, "failed": {"barrier for electrons": "an error in a change of 1.63 eV, against a bar of 0.50 and 1.60 for predicting no change"}}, "known_limit": "Against 12 measured cases on GaN and SiC, ten of this method's conduction edges were within about 0.8 eV, as often high as low. MgO's was about 3 eV too low, and that of an oxide of Al and Ti 1.5 eV too high. So a change in the barrier for electrons between insulators was no better than predicting none.", "caveats": ["By our own rule, a cell is partly crystallised if its cations' strongest Bragg peak is over half a perfect crystal's. Glassy ones have 0.15 to 0.4 of it, and some lie between.", "The hybrid's gaps of these glasses can miss those of real films by about 2 eV either way. Silica's is 9.9 eV against a measured 8.9 (Afanas'ev and Stesmans, 2000), and MgO's barriers on GaN are 2.3 eV for holes and 0.1 for electrons, against a measured 1.2 and 2.8 (Supardan and colleagues, 2019)."], "quench_ps": 14.7, "partly_crystallised": false, "density_g_cm3": 4.85, "optical_permittivity_zz": 4.13, "gap_ev": {"r2scan": 4.54, "hse06": 5.639, "dielectric_dependent_pbe0": 6.332, "dielectric_dependent_pbe0_with_vibrations": 5.907}, "cations": {"Ge": {"anions_around": 4.143, "median_bond_angstrom": 1.759}, "Zr": {"anions_around": 6.321, "median_bond_angstrom": 2.133}}, "largest_force_left_ev_angstrom": 0.054, "structure_from_learned_potential": {"lattice_angstrom": [[11.236, 0.0, 0.0], [0.0, 11.236, 0.0], [0.0, 0.0, 11.236]], "sites_fractional": [["O", 0.2846, 0.9276, 0.7344], ["Zr", 0.9276, 0.4615, 0.813], ["Zr", 0.2743, 0.9408, 0.9381], ["O", 0.9661, 0.8645, 0.0555], ["Ge", 0.8811, 0.9266, 0.9289], ["O", 0.1441, 0.1433, 0.2614], ["O", 0.4882, 0.2432, 0.8891], ["Ge", 0.3185, 0.6646, 0.0832], ["O", 0.5506, 0.7374, 0.2005], ["O", 0.3077, 0.4483, 0.9335], ["Zr", 0.975, 0.2436, 0.2639], ["O", 0.7264, 0.931, 0.987], ["O", 0.0361, 0.6273, 0.792], ["Zr", 0.8398, 0.7128, 0.2939], ["O", 0.9238, 0.9634, 0.7797], ["O", 0.5558, 0.4767, 0.8321], ["O", 0.2339, 0.287, 0.7614], ["O", 0.3686, 0.4842, 0.4017], ["O", 0.6514, 0.4186, 0.0747], ["Zr", 0.828, 0.4642, 0.1202], ["O", 0.1723, 0.6194, 0.0453], ["O", 0.3626, 0.0875, 0.0173], ["Zr", 0.6159, 0.2926, 0.2157], ["O", 0.6528, 0.1142, 0.2724], ["O", 0.7044, 0.6744, 0.4185], ["O", 0.384, 0.079, 0.2765], ["O", 0.8605, 0.353, 0.9773], ["Zr", 0.4484, 0.3323, 0.5094], ["O", 0.783, 0.6485, 0.1311], ["O", 0.6817, 0.1704, 0.0475], ["O", 0.5616, 0.6666, 0.6657], ["Zr", 0.6618, 0.4844, 0.6907], ["Zr", 0.1335, 0.437, 0.0509], ["Zr", 0.3977, 0.6083, 0.5774], ["O", 0.3364, 0.442, 0.6233], ["O", 0.1307, 0.8428, 0.8731], ["O", 0.563, 0.4919, 0.5232], ["O", 0.5628, 0.9668, 0.1322], ["Zr", 0.6099, 0.8043, 0.5231], ["O", 0.0283, 0.4447, 0.6537], ["Zr", 0.2213, 0.0785, 0.4316], ["O", 0.6072, 0.4808, 0.288], ["O", 0.7656, 0.8278, 0.6038], ["O", 0.4729, 0.7064, 0.4413], ["O", 0.1973, 0.9446, 0.1035], ["O", 0.443, 0.1341, 0.657], ["Zr", 0.8959, 0.7496, 0.6861], ["Ge", 0.3956, 0.9846, 0.6427], ["O", 0.1103, 0.5497, 0.4043], ["O", 0.4661, 0.9382, 0.8811], ["Zr", 0.0327, 0.7114, 0.9478], ["Zr", 0.9622, 0.4814, 0.4969], ["O", 0.0918, 0.4098, 0.8806], ["O", 0.5952, 0.7109, 0.926], ["Zr", 0.8163, 0.2111, 0.8875], ["Zr", 0.6614, 0.7751, 0.076], ["O", 0.6616, 0.1182, 0.8112], ["Zr", 0.0619, 0.9371, 0.2091], ["O", 0.305, 0.6912, 0.2354], ["O", 0.5739, 0.929, 0.4019], ["Zr", 0.4631, 0.6157, 0.2878], ["Zr", 0.2108, 0.407, 0.3661], ["O", 0.5084, 0.8794, 0.6605], ["O", 0.8893, 0.0778, 0.9947], ["O", 0.008, 0.7679, 0.282], ["Zr", 0.295, 0.1884, 0.1477], ["Zr", 0.0964, 0.9712, 0.7166], ["O", 0.8042, 0.2976, 0.229], ["O", 0.8441, 0.5238, 0.3149], ["Ge", 0.5478, 0.2059, 0.7497], ["O", 0.2418, 0.3731, 0.1959], ["O", 0.7815, 0.4415, 0.5224], ["Zr", 0.2329, 0.4678, 0.7704], ["Ge", 0.6955, 0.5136, 0.413], ["O", 0.9802, 0.226, 0.8122], ["Ge", 0.1311, 0.2274, 0.8614], ["Zr", 0.487, 0.4169, 0.9802], ["Zr", 0.1058, 0.7456, 0.4547], ["O", 0.8132, 0.5848, 0.7243], ["O", 0.3537, 0.7696, 0.9754], ["O", 0.9571, 0.5466, 0.0048], ["O", 0.9403, 0.6649, 0.5057], ["Zr", 0.7678, 0.0354, 0.1467], ["O", 0.0062, 0.39, 0.17], ["O", 0.3524, 0.9847, 0.4965], ["Zr", 0.5401, 0.0729, 0.9737], ["O", 0.1594, 0.0717, 0.8624], ["O", 0.1265, 0.0777, 0.5784], ["O", 0.2852, 0.2599, 0.4463], ["O", 0.049, 0.8295, 0.6114], ["Ge", 0.527, 0.0143, 0.2834], ["O", 0.9255, 0.0649, 0.238], ["O", 0.2503, 0.6967, 0.5317], ["O", 0.4571, 0.2788, 0.1233], ["O", 0.8693, 0.7707, 0.8757], ["O", 0.7788, 0.3593, 0.7664], ["O", 0.5363, 0.2769, 0.3763], ["O", 0.1407, 0.9201, 0.3747], ["Zr", 0.4745, 0.7561, 0.813], ["O", 0.4298, 0.5529, 0.0987], ["O", 0.0316, 0.3245, 0.4096], ["O", 0.1655, 0.2481, 0.0193], ["O", 0.7688, 0.8642, 0.2219], ["O", 0.5781, 0.3137, 0.6461], ["O", 0.3443, 0.6366, 0.7553]]}, "structure_after_r2scan": {"lattice_angstrom": [[11.341, 0.168, 0.064], [0.168, 11.207, 0.212], [0.064, 0.212, 11.273]], "sites_fractional": [["O", 0.2909, 0.9265, 0.7378], ["Zr", 0.933, 0.4501, 0.7914], ["Zr", 0.2786, 0.9433, 0.9382], ["O", 0.9656, 0.8606, 0.0492], ["Ge", 0.8821, 0.9355, 0.9267], ["O", 0.146, 0.1388, 0.2584], ["O", 0.4893, 0.243, 0.8902], ["Ge", 0.3181, 0.6632, 0.0761], ["O", 0.5407, 0.7412, 0.1957], ["O", 0.3152, 0.4346, 0.9488], ["Zr", 0.9731, 0.235, 0.2677], ["O", 0.7284, 0.9372, 0.9882], ["O", 0.0142, 0.6267, 0.7878], ["Zr", 0.8428, 0.706, 0.2919], ["O", 0.933, 0.9946, 0.7872], ["O", 0.5569, 0.4751, 0.8374], ["O", 0.2349, 0.2865, 0.7671], ["O", 0.3673, 0.4814, 0.4019], ["O", 0.649, 0.4185, 0.0839], ["Zr", 0.8314, 0.4658, 0.1224], ["O", 0.1803, 0.6199, 0.0291], ["O", 0.3617, 0.0865, 0.0203], ["Zr", 0.6185, 0.2947, 0.2254], ["O", 0.6508, 0.112, 0.2723], ["O", 0.7045, 0.6705, 0.4158], ["O", 0.3826, 0.0782, 0.2764], ["O", 0.8489, 0.3768, 0.9669], ["Zr", 0.4417, 0.3247, 0.5163], ["O", 0.7739, 0.6477, 0.1314], ["O", 0.6835, 0.1751, 0.0462], ["O", 0.5588, 0.666, 0.6641], ["Zr", 0.6589, 0.4782, 0.6955], ["Zr", 0.1288, 0.4399, 0.0508], ["Zr", 0.3937, 0.6096, 0.5806], ["O", 0.3408, 0.4414, 0.6282], ["O", 0.1347, 0.8383, 0.8697], ["O", 0.5537, 0.4916, 0.5306], ["O", 0.5648, 0.9697, 0.1339], ["Zr", 0.6078, 0.8007, 0.524], ["O", 0.0099, 0.4333, 0.6355], ["Zr", 0.2218, 0.0736, 0.4296], ["O", 0.608, 0.487, 0.2909], ["O", 0.7607, 0.8273, 0.5977], ["O", 0.4719, 0.7035, 0.4401], ["O", 0.1969, 0.9317, 0.099], ["O", 0.4461, 0.1386, 0.6592], ["Zr", 0.8886, 0.7377, 0.6796], ["Ge", 0.3984, 0.9902, 0.6463], ["O", 0.113, 0.5518, 0.4057], ["O", 0.4699, 0.9446, 0.8815], ["Zr", 0.0285, 0.7112, 0.9414], ["Zr", 0.9551, 0.4804, 0.4755], ["O", 0.0977, 0.4348, 0.8767], ["O", 0.6022, 0.7189, 0.9228], ["Zr", 0.8108, 0.2212, 0.8984], ["Zr", 0.6583, 0.7791, 0.0771], ["O", 0.6663, 0.1181, 0.8176], ["Zr", 0.0644, 0.9317, 0.2078], ["O", 0.2976, 0.6894, 0.2272], ["O", 0.5728, 0.9248, 0.3995], ["Zr", 0.4545, 0.6207, 0.2868], ["Zr", 0.2122, 0.4076, 0.3671], ["O", 0.5133, 0.8836, 0.662], ["O", 0.8897, 0.0821, 0.0008], ["O", 0.0069, 0.771, 0.284], ["Zr", 0.2966, 0.1926, 0.1459], ["Zr", 0.0958, 0.9604, 0.7192], ["O", 0.802, 0.2975, 0.2374], ["O", 0.8734, 0.5253, 0.3005], ["Ge", 0.551, 0.2032, 0.7528], ["O", 0.2369, 0.3757, 0.1965], ["O", 0.7771, 0.4415, 0.5125], ["Zr", 0.2551, 0.4633, 0.7878], ["Ge", 0.6716, 0.5155, 0.4254], ["O", 0.9831, 0.2492, 0.8265], ["Ge", 0.1327, 0.2235, 0.8652], ["Zr", 0.4941, 0.4134, 0.9909], ["Zr", 0.1006, 0.7453, 0.456], ["O", 0.8041, 0.5784, 0.7195], ["O", 0.3603, 0.7709, 0.9704], ["O", 0.9726, 0.5576, 0.0384], ["O", 0.9346, 0.665, 0.4974], ["Zr", 0.7695, 0.034, 0.1477], ["O", 0.0001, 0.3614, 0.1513], ["O", 0.3593, 0.9909, 0.5], ["Zr", 0.5418, 0.0729, 0.9758], ["O", 0.1589, 0.0692, 0.8599], ["O", 0.1304, 0.0684, 0.5771], ["O", 0.2855, 0.2558, 0.4491], ["O", 0.0388, 0.8262, 0.6128], ["Ge", 0.5264, 0.0153, 0.2826], ["O", 0.9258, 0.0583, 0.2386], ["O", 0.247, 0.6977, 0.5323], ["O", 0.4612, 0.2744, 0.129], ["O", 0.8718, 0.7872, 0.8613], ["O", 0.778, 0.3487, 0.7591], ["O", 0.5392, 0.2804, 0.386], ["O", 0.1435, 0.9158, 0.3738], ["Zr", 0.4787, 0.7587, 0.8124], ["O", 0.4323, 0.5532, 0.098], ["O", 0.0368, 0.3257, 0.4007], ["O", 0.1673, 0.2492, 0.0175], ["O", 0.767, 0.8607, 0.2181], ["O", 0.5769, 0.3131, 0.648], ["O", 0.3493, 0.6335, 0.76]]}, "run_times": ["r²SCAN and HSE06 on the channel's crystal in our DFT code (8 atoms): 8 s on 16 vCPUs (Intel Xeon).", "melt, quench and vibrations of the glass with PET-MAD, 6 runs (105 atoms): 1,757 to 3,074 s each on 4 vCPUs (AMD EPYC).", "r²SCAN relaxation of the glass in our DFT code, 6 runs (105 atoms): 167 to 438 s each on 16 vCPUs (AMD EPYC, Intel Xeon).", "levels of the glass in our DFT code, once with HSE06 and twice with dielectric-dependent PBE0, 6 runs (105 atoms): 314 to 462 s each on 16 vCPUs (AMD EPYC, Intel Xeon).", "melt and quench of the insulator on the channel with PET-MAD, 10 runs (270 atoms): 740 to 2,400 s each on 16 vCPUs (AMD EPYC, Intel Xeon).", "r²SCAN relaxation of the stack in our DFT code, 10 runs (366 atoms): 215 to 810 s each on 16 vCPUs (AMD EPYC, Intel Xeon)."]}